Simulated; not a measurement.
{"formula": "TaNb3Ir4", "space_group": "Pmma", "property": "optical response and colour of a metal", "method": {"name": "r²SCAN", "program": "dft", "known_error": "In our tests on 21 metals, its reflectance near 633 nm missed the measured one by 4 percentage points in the median, but by 19 to 28 in copper, TiN and AuAl₂, and in an earlier test by 38 in VN."}, "notes": ["The spectrum is that of independent particles, without local fields or spin–orbit coupling. The free electrons' damping isn't calculated, but taken as 0.1 eV. The transitions between bands are smeared by 0.1 eV, and their lifetimes, which would smooth peaks and dips, are left out.", "A reflectance is a flat surface's at normal incidence, and the colour is that of its mirror reflection in daylight. They and ε are means over polarisations. The film is free-standing and has that mean ε, and the sunlight is AM1.5G. The sphere is far smaller than the wavelength, and a value for a range is a mean over photon energy.", "The lowest plasmon is taken as the first energy at which ε₁ rises through zero with an ε₂ under 2, or under 5 if that zero is sharp. The strongest peak of energy loss can lie far higher. Over 8 eV ε₁ often grazes zero, so the plasmon can be many eV wide, and another zero could have counted. Its energy hasn't been tested against measurement."], "values": {"unscreened_plasma_energy_of_free_electrons_eV": 5.35, "least_unscreened_plasma_energy_over_polarisations_eV": 4.61, "polarisation_of_plasmon_and_onset": "along b", "lowest_plasmon_eV": 13.49, "interband_onset_eV": null, "reflectance_percent": {"450 nm": 56, "550 nm": 53, "633 nm": 53, "650 nm": 53}, "permittivity_at_633_nm": {"ε1": 4.5, "ε2": 23}, "interband_ε2": {"0.5 eV": 84, "0.75 eV": 56, "1 eV": 42, "1.25 eV": 31, "1.5 eV": 24, "2 eV": 23, "3 eV": 24, "5 eV": 14}, "colour_CIELAB": {"L*": 78, "a*": 0, "b*": -2, "C*": 2}, "sunlight_absorbed_by_an_opaque_piece_percent": 37, "daylight_through_a_10_nm_film_percent": 18, "width_of_hyperbolic_range_eV": 0.0, "absorption_of_a_small_sphere_in_water_um2_per_um3": {"400 to 700 nm": 10, "700 to 1350 nm": 4.7}, "mean_interband_ε2_from_800_to_2500_nm": 44}, "structure": {"cell": {"a": 9.151, "b": 5.709, "c": 4.86}, "sites": [["Ta", "2a", 0, 0, 0], ["Nb", "2b", 0, 0.5, 0], ["Nb", "2e", 0.25, 0, 0.3715], ["Nb", "2f", 0.25, 0.5, 0.372], ["Ir", "4h", 0, 0.2493, 0.5], ["Ir", "4k", 0.25, 0.249, 0.8641]], "relaxed_in": "r²SCAN", "starting_structure": "a calculated one from the Alexandria database"}, "ground_state": {"method": "r²SCAN", "program": "dft", "energy_above_hull_meV_per_atom": 35, "magnetic_order": "none"}, "notes_on_the_results": {"notes": ["The free electrons' plasma energy is 5.35 eV (4.6 along a, 6.2 along b and 5.1 along c). The plasmon is given for light polarised along b, where the crystal conducts best. That polarisation's ε₁ first rises through zero at 1.81 eV, but with an ε₂ of 21 that is too damped to count as a plasmon. The lowest zero that is sharp, or has little loss, is the plasmon at 13.49 eV.", "Up to 8 eV, the mean ε₂ of the transitions between bands has a local peak of 26 at 2.6 eV. For light polarised along b, the ε₂ of the transitions between bands is already over 1 at 0.3 eV, the lowest energy that is looked at, so no onset is given. A clear window, in which it stays under 1 just above the plasmon, is looked for only where the plasmon lies under 5 eV.", "At 633 nm, depending on the polarisation, it reflects 55% along a, 51% along b and 53% along c, a contrast of 4 points.", "The absorption of a small sphere of it in water has no strong, clear peak between 0.5 and 5 eV, but rises to 38 μm² per μm³ by 5 eV. The sphere's plasmon needs ε₁ near −3.5 and a small ε₂.", "From 2.74 eV to 4.20 eV, ε₁ is negative for one polarisation and positive for another, and that is the widest of several such stretches. But to count as hyperbolic it has to be larger in size than ε₂ in both, and no such range is 0.05 eV wide. Within that stretch it comes nearest at 3.36 eV, where ε is −2.0 + 20i along a, −4.8 + 21i along b and 3.1 + 20i along c."]}, "run_times": {"this_property": ["r²SCAN single point with independent-particle optics (16 atoms, 240 k-points, 120-point k-mesh for the optics, 281 bands, k·p interpolation between the k-points): 11 min on 4 vCPUs (Intel Xeon)."]}}